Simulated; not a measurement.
{"formula": "CuAg14Au", "space_group": "Amm2", "property": "electric field gradients and quadrupole couplings", "method": {"name": "r²SCAN", "program": "dft", "known_error": "In our tests on 74 crystals, 83 quadrupole couplings of various elements lay typically 10% from the measured ones, and within 25% four times in five, though small ones can be far off."}, "notes": ["Spin–orbit coupling is left out, which can move the gradients at and beside Au. In our tests it moved some heavy elements' by next to nothing, and Bi's in Bi₂Se₃ by over half."], "caution": "Some of these results are doubtful; see the notes after them.", "values": {"sites": null}, "structure": {"cell": {"a": 9.454, "b": 5.749, "c": 9.991}, "sites": [["Cu", "2a", 0, 0, 0], ["Ag", "2b", 0.5, 0, 0.168], ["Ag", "2b", 0.5, 0, 0.6686], ["Ag", "4c", 0.2468, 0, 0.8362], ["Ag", "4c", 0.2516, 0, 0.3344], ["Ag", "4d", 0, 0.2496, 0.2516], ["Ag", "4e", 0.5, 0.2492, 0.9192], ["Ag", "8f", 0.2454, 0.2471, 0.0839], ["Au", "2a", 0, 0, 0.5002]], "relaxed_in": "r²SCAN", "starting_structure": "a calculated one from the Alexandria database"}, "ground_state": {"method": "r²SCAN", "program": "dft", "energy_above_hull_meV_per_atom": 28, "magnetic_order": "none"}, "notes_on_the_results": {"notes": ["The gradients are for atoms at rest. Vzz is the tensor's principal value of largest size, in 10²¹ V/m², and η its asymmetry. C_Q is the size of eQVzz/h, for ¹⁹⁷Au, which has spin 3/2 and Q = +547 mb (Stone, IAEA, INDC(NDS)-0833, 2021). A site's number counts its element's sites in the structure's order. None is given as a value, since a gradient at Au didn't settle.", "The gradient at Au didn't settle, since its Vzz of about −1.03 changes by 1.05 on a coarser mesh of k-points.", "Vzz at other sites: Cu −0.88, Ag1 −0.24, Ag2 +0.74, Ag3 −0.17, Ag4 −1.43, Ag5 −2.62, Ag6 +0.41, Ag7 −1.61. Vzz at Cu, Ag1, Ag2, Ag3 and Ag6 is unsure, since it changes much with the k-points.", "At another element's site that isn't called unsure, a coarser mesh of k-points may change the gradient by up to a quarter, or by 0.04 × 10²¹ V/m² where it is small."]}, "run_times": {"this_property": ["r²SCAN single point with electric field gradients, 2 runs (16 atoms, 800 eV cutoff): 1.8 min (400 k-points) and 3.4 min (847 k-points) on 16 vCPUs (Intel Xeon)."]}}